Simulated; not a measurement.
{"formula": "Rb3SrCd2F9", "space_group": "P-3m1", "property": "electric field gradients and quadrupole couplings", "method": {"name": "r²SCAN", "program": "dft", "known_error": "In our tests on 74 crystals, 83 quadrupole couplings of various elements lay typically 10% from the measured ones, and within 25% four times in five, though small ones can be far off."}, "notes": ["The gradients are for atoms at rest. Vzz is the tensor's principal value of largest size. A coupling is the size of eQVzz/h, for the isotope's tabulated quadrupole moment Q (Stone, IAEA, INDC(NDS)-0833, 2021). A site's number counts its element's sites in the structure's order.", "The remaining notes are on the crystal's structure and ground state.", "The gap of a halide in r²SCAN is typically 25 to 35% too narrow, by our tests."], "values": {"sites": {"Rb1": {"Vzz_1e21_V_per_m2": 0.125, "asymmetry": 0.0, "Vzz_axis": "along c", "isotope": "87Rb", "quadrupole_coupling_size_MHz": 0.404, "highest_NQR_line_MHz": 0.202}, "Rb2": {"Vzz_1e21_V_per_m2": 0.37, "asymmetry": 0.0, "Vzz_axis": "along c", "isotope": "87Rb", "quadrupole_coupling_size_MHz": 1.2, "highest_NQR_line_MHz": 0.602}, "Sr": {"Vzz_1e21_V_per_m2": -3.15, "asymmetry": 0.0, "isotope": "87Sr", "quadrupole_coupling_size_MHz": 23.3, "highest_NQR_line_MHz": 3.88}, "Cd": {"Vzz_1e21_V_per_m2": 0.63, "asymmetry": 0.0}, "F1": {"Vzz_1e21_V_per_m2": 7.6, "asymmetry": 0.02}, "F2": {"Vzz_1e21_V_per_m2": 3.51, "asymmetry": 0.06}}}, "structure": {"cell": {"a": 6.355, "c": 7.909}, "sites": [["Rb", "1a", 0, 0, 0], ["Rb", "2d", "1/3", "2/3", 0.3098], ["Sr", "1b", 0, 0, 0.5], ["Cd", "2d", "1/3", "2/3", 0.8397], ["F", "3e", 0.5, 0, 0], ["F", "6i", 0.1698, 0.8302, 0.6806]], "relaxed_in": "r²SCAN", "starting_structure": "a calculated one from the Alexandria database"}, "ground_state": {"method": "r²SCAN", "program": "dft", "energy_above_hull_meV_per_atom": 30, "magnetic_order": "none"}, "run_times": {"this_property": ["r²SCAN single point with electric field gradients (15 atoms, 144 k-points): 14 s on 4 vCPUs (Intel Xeon)."]}}